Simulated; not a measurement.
{"formula": "BaZn2Sb2", "space_group": "Pnma", "property": "vacancy", "of": {"defect": "Zn vacancy", "site": ["Zn", "4c", 0.0975, 0.25, 0.4513], "charge": 0}, "method": {"name": "r²SCAN+rVV10 supercell, relaxed in a fixed cell", "program": "dft", "known_error": "In 25 pure metals the vacancy's energy was 0.3 eV from the measured one on average and up to 1.1 eV off, and five vacancies other than O's in compounds with a gap were 0.2 to 1.1 eV too low; no alloy or metallic compound was checked, and of magnetic compounds only two oxides, whose O vacancies were 0.3 and 0.9 eV too high."}, "notes": ["It is in a supercell of 60 atoms that repeats every 10.5 Å.", "In the compound the chemical potential of Zn is at most its element's, and wherever it is lower, the vacancy costs less by as much.", "This functional tends to spread holes that may really be localised, with a distortion and a deep level, and no starting structure was made to localise a single one.", "Only the neutral defect was calculated, though in a crystal with a gap a charged one may cost less.", "An element's sites are numbered in the order in which the structure lists them.", "The values leave out spin–orbit coupling."], "caution": "The crystal's structure or ground state is in some doubt; see the notes after the results.", "values": {"formation_energy_with_its_atom_put_in_its_element_eV": 0.44, "the_same_with_no_atom_moved_eV": 0.71, "element_as": "hcp Zn (space group P6_3/mmc)", "change_of_net_moment_muB": null}, "structure": {"cell": {"a": 10.523, "b": 4.495, "c": 11.578}, "sites": [["Ba", "4c", 0.2452, 0.25, 0.1775], ["Zn", "4c", 0.0516, 0.25, 0.8801], ["Zn", "4c", 0.0975, 0.25, 0.4513], ["Sb", "4c", 0.3501, 0.25, 0.4628], ["Sb", "4c", 0.476, 0.25, 0.8385]], "relaxed_in": "r²SCAN+rVV10", "starting_structure": "a calculated one from the Materials Project"}, "ground_state": {"method": "r²SCAN+rVV10", "program": "dft", "energy_above_hull_meV_per_atom": 0, "magnetic_order": "none"}, "notes_on_the_results": {"notes": ["Of the sites that DFT relaxed, the cheapest is Zn2.", "Relaxing moves the nearest atoms: 4 Sb by 0.07 Å inwards on average.", "Its cell was run without spin, so no moment was looked for. The crystal's gap in r²SCAN+rVV10 is 0.06 eV, and the vacancy leaves 2.0 holes in the valence band or near it. Electrons or holes crowd the band of so small a cell, and an estimate of that, 0.37 eV, has been taken off the energy. Even so, the vacancy's energy can lie 0.5 eV from a lone one's.", "A learned potential (PET-OMat) gave DFT its first guesses, and found no other low minimum by pushing the atoms around this vacancy. Eight further starting structures for DFT had a new bond between two of the vacancy's anions. Those gave no clearly lower form. Also relaxed: Zn1, 0.22 eV higher (its largest move is Sb's 0.16 Å).", "The remaining notes are on the crystal's structure and ground state.", "Learned potentials relaxed some other structures of this formula and put them higher, and DFT didn't calculate them, so one may still be lower.", "In r²SCAN+rVV10, a gap as narrow as this crystal's is often half the real one, or less."]}, "run_times": {"this_property": ["The learned potential PET-OMat, relaxations of a supercell with a vacancy (59 atoms, 2 defect positions): 35 s on 16 vCPUs (AMD EPYC).", "r²SCAN+rVV10 relaxation in a fixed cell, 11 runs (12 k-points): from 55 s (59 atoms, 4 steps) to 1.9 min (59 atoms, 7 steps) on 16 vCPUs (AMD EPYC), summing to 14 min.", "r²SCAN+rVV10 single point, 4 runs: from 27 s (20 atoms, 288 k-points) to 3.5 min (59 atoms, 96 k-points) on 16 vCPUs (AMD EPYC), summing to 5.1 min.", "r²SCAN+rVV10 single point (20 atoms, 36 k-points): 20 s on 4 vCPUs (AMD EPYC).", "Together these used 5.3 vCPU-hours.", "Its runs, timed or not, include those on the perfect crystal, but not any shared ones behind its element's energy."]}}